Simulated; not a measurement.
{"formula": "C8H24O12Si8", "space_group": "R-3", "property": "effective masses", "method": {"name": "r²SCAN+rVV10 without spin–orbit coupling or phonons, as the bare bands' conductivity masses, averaged over each edge's carriers at 300 K", "program": "The DFT code and BoltzTraP2 26.3.1"}, "notes": ["A carrier's mass is the harmonic mean over directions.", "The distance to the next band is the least at one k-point, among the states within 0.1 eV of the edge.", "A density-of-states mass gives the effective density of states at 300 K, and can lie under the conductivity mass where a band isn't parabolic.", "Values are capped at 50 mₑ. A heavier mass is only rough, and the interpolation's noise can make it far too light.", "The remaining notes are on the crystal's structure and ground state.", "In a crystal of molecules, the gap in r²SCAN+rVV10 was typically 35 to 45% narrower than by G₀W₀ in our tests."], "caution": "Some of these results are doubtful; see the notes after them.", "structure": {"cell": {"a": 12.199, "c": 12.738}, "sites": [["H", "18f", 0.0129, 0.2775, 0.1717], ["H", "18f", 0.018, 0.9267, 0.6129], ["H", "18f", 0.0266, 0.249, 0.5007], ["H", "18f", 0.0357, 0.611, 0.0495], ["Si", "6c", 0, 0, 0.2127], ["Si", "18f", 0.0156, 0.7987, 0.0708], ["C", "6c", 0, 0, 0.3567], ["C", "18f", -0.0041, 0.3017, 0.5502], ["O", "18f", 0.0173, 0.884, 0.1696], ["O", "18f", 0.0836, 0.5326, 0.6601]], "relaxed_in": "r²SCAN+rVV10", "starting_structure": "a measured one from the Crystallography Open Database"}, "values": {"electron_mass_mₑ": 0.58, "electron_masses_by_direction_mₑ": {"in the ab plane": 0.58, "along c": 0.57}, "electron_density_of_states_mass_mₑ": 0.57, "effective_density_of_conduction_states_at_300_K_per_cm3": 1.1e+19, "conduction_bottom_at": "Γ", "distance_to_the_next_conduction_band_eV": 1.55, "hole_mass_mₑ": "over 50", "hole_masses_by_direction_mₑ": {"in the ab plane": "over 50", "along c": "over 50"}, "hole_density_of_states_mass_mₑ": 15, "effective_density_of_valence_states_at_300_K_per_cm3": 1.5e+21, "valence_top_at": "Γ", "distance_to_the_next_valence_band_eV": 0.43}, "ground_state": {"method": "r²SCAN+rVV10", "program": "dft", "energy_above_hull_meV_per_atom": 20, "magnetic_order": "none"}, "notes_on_the_results": {"notes": ["Holes, whose edge lies at Γ: 69 mₑ in the ab plane and 96 along c, with a harmonic mean of 76. Their density-of-states mass, with all bands and valleys, is 15.0 mₑ. At the edge's own wavevector, the next band lies 0.45 eV lower. Among the states within 0.1 eV of the edge, that vertical distance falls to about 0.43 eV."], "on_the_method": {"known_error": "We have no test on crystals of molecules or on bands as narrow as its holes', whose masses depend strongly on the functional, and whose real carriers often hop as small polarons."}}, "run_times": {"this_property": ["r²SCAN+rVV10 single point with band energies, 5 runs (52 atoms, 3×3×3 k-mesh): from 9 s (bands at 23 k-points) to 42 s (bands at 320 k-points) on 16 vCPUs, summing to 2.1 min.", "BoltzTraP2, band interpolation and Boltzmann transport (52 atoms, 7 bands, 161 irreducible k-points): 5 s on 4 vCPUs (AMD EPYC).", "Together these used 34 vCPU-minutes."]}}